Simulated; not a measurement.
{"formula": "NaTlSr2Cl6", "space_group": "R3", "property": "band gap", "method": {"name": "HSE06, without phonons or spin–orbit coupling, but for the values that name the coupling", "program": "dft", "known_error": "In our tests on ten halides of Tl or Pb, HSE06 without spin–orbit coupling missed the measured gap by 0.3 eV on average, either way."}, "notes": ["The change that spin–orbit coupling makes to the gap is from HSE06 made self-consistent with it.", "In our tests on five halides of Tl or Pb, HSE06's gap with the coupling was 0.4 to 1.0 eV narrower than the measured one.", "Coordinates of k are in the reciprocal axes of the conventional cell."], "values": {"band_gap_eV": 5.31, "gap_type": "direct", "valence_top_at": "zone-boundary point k = (0, 0, 1.5)", "conduction_bottom_at": "zone-boundary point k = (0, 0, 1.5)", "least_direct_gap_eV": 5.31, "band_gap_with_spin_orbit_eV": 5.06, "least_direct_gap_with_spin_orbit_eV": 5.06}, "structure": {"cell": {"a": 7.432, "c": 19.345}, "sites": [["Na", "3a", 0, 0, 0], ["Tl", "3a", 0, 0, 0.4827], ["Sr", "3a", 0, 0, 0.2039], ["Sr", "3a", 0, 0, 0.6941], ["Cl", "9b", 0.0193, 0.3544, 0.2707], ["Cl", "9b", 0.0753, 0.7126, 0.7676]], "relaxed_in": "r²SCAN+rVV10", "starting_structure": "a calculated one from the Alexandria database"}, "ground_state": {"method": "r²SCAN+rVV10", "program": "dft", "energy_above_hull_meV_per_atom": 78, "band_gap_eV": 4.67, "band_gap_with_spin_orbit_eV": 4.41, "magnetic_order": "none"}, "run_times": {"this_property": ["HSE06 single point with band energies, 2 runs (10 atoms, 16 k-points, bands at 2 k-points): 20 to 28 s each on 16 vCPUs (Intel Xeon).", "HSE06+SOC single point with band energies (10 atoms, 16 k-points, bands at 2 k-points): 3.3 min on 16 vCPUs (Intel Xeon).", "Together these used 66 vCPU-minutes."]}}